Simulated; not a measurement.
{"formula": "PtS", "space_group": "P4_2/mmc", "property": "relaxed structure and ground state", "method": {"name": "optB86b-vdW", "program": "VASP 6.6.1", "in_general": "The crystal is relaxed with density functional theory in VASP, a plane-wave PAW code, using optB86b-vdW, a nonlocal van der Waals functional, with spin. DFT starts from a learned potential's guess (PET-MAD or PET-OMat) where that lies near the starting structure, and from the starting structure too where the guess goes far. A few collinear magnetic orders are tried wherever a moment survives, and the relaxation keeps the starting symmetry unless such an order lowers it. All this is at 0 K, for perfectly ordered crystals, without zero-point energy, spin–orbit coupling or a Hubbard U. VASP gives the energies, forces and stresses, and our own optimiser moves the atoms and the cell, with the stress corrected for the finite cutoff."}, "structure": {"cell": {"a": 3.495, "c": 6.137}, "sites": [["Pt", "2c", 0, 0.5, 0], ["S", "2e", 0, 0, 0.25]], "relaxed_in": "optB86b-vdW", "starting_structure": "a measured one from the Crystallography Open Database", "before_relaxation": {"space_group": "P4_2/mmc", "cell": {"a": 3.47, "c": 6.1}, "sites": [["Pt", "2c", 0, 0.5, 0], ["S", "2e", 0, 0, 0.25]]}}, "values": {"volume_Å3_per_atom": 18.74, "density_g_per_cm3": 10.06, "formation_energy_eV_per_atom": -0.422, "band_gap_eV": 0.42, "least_direct_gap_eV": 0.42, "magnetic_order": "none"}, "measured": ["Measured at an unlisted temperature: a = 3.470 Å and c = 6.100 Å (Bannister, Mineralogical Magazine and Journal of the Mineralogical Society, 1932; COD 1011334). Cells that old were often given in kX units, and so may be 0.2% too short. The relaxed volume is 2.1% larger."], "notes_on_the_results": {"notes": ["Relaxed PtS: space group P4_2/mmc, 4 atoms in the primitive cell, 18.74 Å³ per atom, 10.06 g/cm³", "Neighbours: Pt has 4 S at 2.33 Å [PtS₄ square, angles 83 to 97°]. S has 4 Pt at 2.33 Å. The shortest Pt–Pt distance is 3.49 Å.", "Formation energy: −0.422 eV per atom, from fcc Pt (space group Fm-3m) and orthorhombic S₈ (space group Fddd).", "Magnetism: no moments survive from a start with parallel spins.", "Band gap (optB86b-vdW): 0.42 eV, direct, at M."]}, "run_times": {"this_calculation": ["VASP, optB86b-vdW single point, 3 runs (4 atoms): from 19 s (64 k-points, spin-polarised, light settings) to 30 s (294 k-points) on 16 vCPUs (Intel Xeon), summing to 70 s.", "The learned potential PET-OMat, finite-difference Hessian to precondition DFT's relaxation (4 atoms): 9 s on 4 vCPUs (AMD EPYC).", "VASP, optB86b-vdW relaxation (4 atoms, 128 k-points, 3 steps): 45 s on 16 vCPUs (Intel Xeon).", "VASP, optB86b-vdW single point with band energies (4 atoms, 294 k-points, bands at 184 k-points): 50 s on 16 vCPUs (Intel Xeon).", "Together these used 45 vCPU-minutes."]}}